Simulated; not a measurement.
{"formula": "RuSi4P4", "space_group": "P1", "property": "point defect", "of": {"defect": "S on P's site", "site": ["P", "1a", 0.1609, 0.0181, 0.3199]}, "method": {"name": "HSE06 supercell at one k-point, with the atoms held where r²SCAN left them after a search in PBEsol, and corrected for its size", "program": "VASP 6.6.1, with our DFT code for the band gap and the permittivities, and pydefect 0.10.1 for the correction", "known_error": "Twenty donors' levels were 0.13 eV from measured ones on average, but the eight deeper than 0.1 eV were 0.3 off and the worst 1.2."}, "notes": ["Only the nearest neighbours are listed, so longer bonds may be left out.", "The remaining notes are on the crystal's structure and ground state.", "The gap in r²SCAN is typically 20 to 30% too narrow, by our tests."], "values": {"host_band_gap_eV": 2.24, "stable_charges": [1, -1], "transition_levels": [{"charges": "+1/-1", "above_valence_band_eV": 1.86, "below_conduction_band_eV": 0.38}]}, "structure": {"cell": {"a": 4.952, "b": 5.652, "c": 6.181, "alpha": 85.5, "beta": 68.24, "gamma": 70.65}, "sites": [["Ru", "1a", 0, 0, 0], ["Si", "1a", 0.2375, 0.3455, 0.4333], ["Si", "1a", 0.3599, 0.5967, 0.8812], ["Si", "1a", 0.6713, 0.777, 0.2267], ["Si", "1a", 0.845, 0.974, 0.6902], ["P", "1a", 0.1609, 0.0181, 0.3199], ["P", "1a", 0.3425, 0.2297, 0.7592], ["P", "1a", 0.6209, 0.4132, 0.1237], ["P", "1a", 0.7677, 0.6447, 0.5643]], "relaxed_in": "r²SCAN", "starting_structure": "a calculated one from the Materials Project"}, "ground_state": {"method": "r²SCAN", "program": "our DFT code", "energy_above_hull_meV_per_atom": 0, "magnetic_order": "none"}, "notes_on_the_results": {"notes": ["Charges from +1 to −1 were calculated, in a supercell of 54 atoms whose images lie 9.6 Å apart. There, at one mean-value k-point, away from Γ, VASP relaxed 13 defect structures with PBEsol, and then, with r²SCAN, the best at each charge that the defect held. A relaxation stops, often at its first step in the second functional, once it is predicted to gain under 4 meV more in the first or 8 meV in the second, and that gain is counted. One that runs out of steps may have up to 50 meV left. The size correction (after Kumagai and Oba) uses a static permittivity of 15.4 to 17.8 by axis. Of three sites it is on the one that is lowest at a charge of +1, by 0.12 and 0.13 eV in PBEsol. Its other charges were started only there, and on another site its levels may differ. Of the four sites that P has, only three were calculated.", "VASP then ran HSE06 on three of the defect's structures and on the perfect cell, with the atoms held. Those are the states that were stable in r²SCAN or might become so, and the hybrid hasn't tested any other charge. The valence-band top is the perfect cell's highest level, moved by r²SCAN's step from its k-point to the true top, and the gap of 2.2 eV is HSE06's by our DFT code.", "As the Fermi level rises through the gap, the defect's charge goes from +1 to −1. (+1/−1) lies 1.86 eV above the valence-band top and 0.38 eV below the conduction-band bottom. It takes more than one electron at once (negative U), and there the charge 0 lies 0.13 eV higher.", "Counting from the valence-band top, the study from r²SCAN's energies, in the same gap, has (+1/−1) at 1.93 eV.", "At a charge of +1, it has 3 Si at 2.21 to 2.37 Å and 1 Ru at 2.48 Å, where P had 3 Si at 2.22 to 2.31 Å and 1 Ru at 2.41 Å. At a charge of −1, it has 2 Si at 2.17 to 2.23 Å and 1 Ru at 2.51 Å, where P had 3 Si at 2.22 to 2.31 Å and 1 Ru at 2.41 Å (of which 1 Si is now 2.98 Å away)."]}, "run_times": {"this_property": ["Our DFT code, r²SCAN single point (9 atoms, 75 k-points): 9 s on 4 vCPUs (AMD EPYC).", "Our DFT code, HSE06 single point with band energies (9 atoms, 75 k-points, bands at 9 k-points): 2.1 min on 16 vCPUs (AMD EPYC).", "Our DFT code, r²SCAN single point with band energies (9 atoms, 150 k-points, bands at 4 k-points): 15 s on 4 vCPUs (AMD EPYC).", "Our DFT code, r²SCAN DFPT Γ-point phonons, permittivity and Born charges with their ground state (9 atoms, 120 k-points, further k-points of its own for the field's response): 59 s on 16 vCPUs (AMD EPYC).", "pydefect, finite-size charge corrections, 14 runs: 2 to 3 s each on 4 vCPUs (Intel Xeon), summing to 31 s.", "Its runs, timed or not, include those on the perfect crystal, and the semilocal search for the defect's structures."]}}